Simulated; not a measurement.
{"film": "amorphous In–Ga–Zn oxide (In:Ga:Zn = 3:2:1)", "defect": "an oxygen vacancy", "method": "Plane-wave PAW DFT in VASP 6.6.1, with the potentials In_d, Ga_d_GW, Zn, O and H, at 450 eV, in a periodic amorphous cell of about 72 metal atoms, made self-consistent at the one k-point (¼, ¼, ¼). Each run begins with a rough one in PBEsol, which in a charged cell gives a BRMIX warning, as it starts from neutral atoms. Every run is a single point at a structure that r²SCAN relaxed in our DFT code, in a cell that a learned potential had quenched. A defect's structure is a minimum from a search about one site. It needn't be the lowest there, nor its charge the stable one. The cell has one defect for about 100 O, and a uniform background cancels any charge. Its O are matched to the perfect film's by the least movement, which also names any vacant site, and a distance from the defect is from the nearest of that site and its H. The O K edge is the absorption of X-rays by one O's 1s electron, in the dipole approximation, as the mean of three polarisations. The cell is made self-consistent, without spin, with a whole 1s electron or half of one taken from that O and from the cell, in the meta-GGA r²SCAN or LAK. With that density held, the empty levels are found at four special k-points. A line's energy is its level, plus the cost in total energy of the whole hole in the same functional, plus one constant for each method, which puts crystalline ZnO's highest peak at 537.6 eV, the median of seven published spectra, which span 1.1 eV. Lines are Gaussians, 1 eV wide at half height, and there are no vibrations or excitations of a second electron. Everything is for 528 to 548 eV. The edge is where the cross-section first reaches 0.25 Mb, the mean energy is weighted by it, and a peak is a maximum that stands out by 3% of the highest. An initial-state shift is the depth of r²SCAN's 1s level with no hole, less the mean in the perfect cell. For that, the levels of the half of the atoms that lie furthest from the defect are aligned with the perfect cell's. The O is the hydroxyl's, or at a vacancy the one within 4 Å whose level the vacancy changes most, up or down. It's compared with the O at the same site of the perfect film. A film's spectrum would be the mean over all its O. The initial-state shifts aren't corrected for the charged defect's periodic images or background. In, Ga and Zn count as bonded to O within 2.65, 2.35 and 2.5 Å, and to H within 2.45, 2.2 and 2.25, and H to O within 1.3.", "film's_making": "The film is modelled by 8 cubic, periodic and stoichiometric cells of 174 atoms, with no surface and no hydrogen of their own. A learned potential cooled each from a melt, at 10 K/ps from 1,900 to 700 K, at no pressure. r²SCAN relaxed the cells to zero pressure, though a cube keeps a shear stress of about 1 GPa, and aged them: it put a vacancy (neutral, and +2) or a proton at each O, or a hydride beside each metal atom, relaxed, undid that and relaxed again, and kept any form that was over 0.04 eV lower with no O–O or metal–metal bond. A wider search can still find lower ones. A sputtered or ALD film isn't made so, and its structure may differ.", "known_errors": "At three sites in r²SCAN with a whole hole, a 3×3×3 mesh in place of the four k-points changed the cross-section by 1% on average, and moved the edge and peaks by at most 0.1 eV, though a faint peak can come or go. No larger cell was tried, and no second code has repeated a spectrum.", "lab_check": "Six measured peaks of crystalline β-Ga₂O₃, In₂O₃ and Mg(OH)₂ were compared with our nearest ones. On the scale that we had fixed beforehand, from the highest peaks of ZnO and MgO, r²SCAN's with a whole hole were 1.0 eV off on average, or 30% of the peaks' spacing, which misses our bar of 15%. That matched different peaks of MgO, so after seeing the spectra we set the scale here on ZnO alone. On it the miss is 0.5 eV (15%) with a whole hole in either functional, which is no fresh test. Half a hole does as well on the oxides, but gives no separate first peak in the hydroxide. The heights weren't checked, and we found no measured spectrum of a film like these or of a defect.", "series": "O K edges: oxygen vacancies in amorphous In–Ga–Zn oxide (In:Ga:Zn = 3:2:1)", "cell": {"name": "cell 7, site 80", "atoms_with_no_defect": "In36 Ga24 Zn12 O102", "side_Å": 13.07, "film's_density_g/cm³": 6.15}, "charge": "+2", "metals_about_the_vacant_site_in_the_perfect_film": "InGa2", "atoms_within_4_Å_of_the_defect_or_described_below,_by_their_numbers_in_this_cell,_xyz_in_Å": "the vacant site: 0.00 0.00 0.00; O 120: 0.26 1.32 -0.74; Ga 46: 1.57 0.08 -0.99; Ga 39: -0.43 -1.97 0.48; In 4: -0.04 1.53 1.42; O 161: 0.17 -1.04 1.95; O 150: 1.24 -1.78 -0.46; O 162: -2.02 -1.19 -0.22; O 127: -1.81 0.59 2.34; O 136: -2.38 2.11 -0.25; O 84: 1.55 -0.62 -2.76; In 23: -3.19 0.45 0.68; O 90: -1.26 0.24 -3.21; Ga 54: 0.64 3.25 -1.10; O 85: 3.18 0.91 -1.14; O 153: 3.25 -0.20 1.32; In 15: -1.95 1.92 -2.25; O 98: 1.03 3.38 0.65; Zn 64: -1.43 -1.21 3.17; Ga 50: 1.72 -2.45 -2.24; O 140: -1.03 -3.61 0.90; O 132: 1.03 1.92 3.22", "about_this_form": ["The film doesn't go back once this defect is undone, so its changes include a lasting rearrangement."], "O": "atom 150", "is": "the most changed O within 4 Å", "neighbours_(and_how_many_O_each_metal_has)": "Ga at 1.92 Å (4 O), Ga at 1.96 Å (4 O), Ga at 1.97 Å (4 O), In at 2.45 Å (6 O)", "from_the_defect_Å": 2.22, "in_the_perfect_film": "Ga at 1.85 Å (4 O), Ga at 1.93 Å (5 O), In at 2.17 Å (6 O)", "moved_from_there_Å": 0.66, "initial-state_shift_in_r²SCAN_eV": 1.42, "of_which_the_change_from_the_perfect_film_eV": 1.34, "absorption_in_the_perfect_film": {"cross-section_in_Mb_at_every_0.5_eV_from_528_eV": {"r²SCAN, whole hole": "0.00 0.00 0.00 0.00 0.00 0.01 0.03 0.08 0.18 0.36 0.61 0.95 1.19 1.02 0.74 0.61 0.68 0.88 1.04 0.92 0.69 0.60 0.56 0.53 0.48 0.48 0.58 0.63 0.54 0.46 0.43 0.42 0.44 0.44 0.41 0.37 0.30 0.27 0.27 0.30 0.32", "r²SCAN, half a hole": "0.00 0.00 0.00 0.00 0.01 0.02 0.06 0.12 0.21 0.31 0.46 0.78 1.11 1.08 0.84 0.66 0.75 0.95 1.10 1.04 0.94 0.90 0.82 0.66 0.55 0.60 0.75 0.77 0.66 0.59 0.57 0.58 0.58 0.56 0.51 0.41 0.35 0.33 0.34 0.36 0.36", "LAK, whole hole": "0.00 0.00 0.00 0.00 0.00 0.01 0.03 0.08 0.19 0.39 0.64 0.99 1.16 0.96 0.70 0.61 0.70 0.89 1.01 0.86 0.62 0.56 0.53 0.50 0.45 0.45 0.55 0.62 0.55 0.47 0.44 0.43 0.44 0.43 0.40 0.35 0.28 0.26 0.27 0.29 0.30"}, "peaks_in_eV_(and_Mb)": {"r²SCAN, whole hole": "534.0 (1.19), 537.0 (1.04), 541.4 (0.64)", "r²SCAN, half a hole": "534.2 (1.14), 537.1 (1.11), 541.3 (0.79)", "LAK, whole hole": "533.9 (1.17), 537.0 (1.01), 541.5 (0.62)"}, "edge_eV": {"r²SCAN, whole hole": 532.22, "r²SCAN, half a hole": 532.22, "LAK, whole hole": 532.17}, "mean_energy_eV": {"r²SCAN, whole hole": 538.64, "r²SCAN, half a hole": 539.01, "LAK, whole hole": 538.6}}, "absorption_with_the_defect": {"cross-section_in_Mb_at_every_0.5_eV_from_528_eV": {"r²SCAN, whole hole": "0.00 0.00 0.00 0.00 0.00 0.00 0.00 0.01 0.05 0.17 0.42 0.74 1.17 1.64 1.45 0.94 0.72 0.76 0.83 0.77 0.69 0.64 0.59 0.54 0.51 0.44 0.39 0.39 0.41 0.43 0.46 0.45 0.37 0.34 0.36 0.40 0.42 0.37 0.34 0.34 0.38", "r²SCAN, half a hole": "0.00 0.00 0.00 0.00 0.00 0.00 0.01 0.03 0.09 0.22 0.36 0.52 0.93 1.49 1.54 1.18 1.00 1.08 1.06 0.88 0.81 0.82 0.79 0.75 0.64 0.54 0.50 0.50 0.51 0.55 0.59 0.52 0.42 0.41 0.46 0.51 0.47 0.40 0.38 0.41 0.46", "LAK, whole hole": "0.00 0.00 0.00 0.00 0.00 0.00 0.00 0.01 0.06 0.20 0.48 0.81 1.24 1.63 1.34 0.87 0.69 0.73 0.79 0.72 0.62 0.58 0.53 0.52 0.49 0.41 0.37 0.38 0.42 0.44 0.45 0.43 0.36 0.34 0.36 0.40 0.42 0.37 0.33 0.34 0.38"}, "peaks_in_eV_(and_Mb)": {"r²SCAN, whole hole": "534.6 (1.67), 537.0 (0.83), 543.1 (0.47), 545.8 (0.42)", "r²SCAN, half a hole": "534.8 (1.60), 536.7 (1.10), 543.0 (0.59), 545.5 (0.51)", "LAK, whole hole": "534.5 (1.63), 536.9 (0.79), 543.0 (0.45), 545.8 (0.42)"}, "edge_eV": {"r²SCAN, whole hole": 532.68, "r²SCAN, half a hole": 532.62, "LAK, whole hole": 532.6}, "mean_energy_eV": {"r²SCAN, whole hole": 538.63, "r²SCAN, half a hole": 538.92, "LAK, whole hole": 538.6}}, "change_from_the_perfect_film_eV": {"edge": {"r²SCAN, whole hole": 0.46, "r²SCAN, half a hole": 0.39, "LAK, whole hole": 0.43}, "mean energy": {"r²SCAN, whole hole": -0.02, "r²SCAN, half a hole": -0.09, "LAK, whole hole": 0.0}}, "run_times": ["r²SCAN ground state, with core levels and field gradients, in VASP, 2 runs (173 to 174 atoms): 653 to 1,096 s each on 16 vCPUs (AMD EPYC, Intel Xeon).", "r²SCAN single point with a core hole, and its absorption at that density, in VASP, 2 runs (173 to 174 atoms): 2,954 to 3,065 s each on 16 vCPUs (AMD EPYC).", "r²SCAN single point with half a core hole, and its absorption at that density, in VASP, 2 runs (173 to 174 atoms): 2,895 to 3,344 s each on 16 vCPUs (AMD EPYC).", "LAK single point with a core hole, and its absorption at that density, in VASP, 2 runs (173 to 174 atoms): 1,776 to 3,470 s each on 16 vCPUs (AMD EPYC, Intel Xeon).", "LAK ground state, with core levels and field gradients, in VASP, 2 runs (173 to 174 atoms): 807 to 958 s each on 16 vCPUs (AMD EPYC, Intel Xeon)."]}